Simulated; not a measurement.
{"formula": "Ca6HfS8", "space_group": "Fm-3m", "property": "Seebeck coefficient against doping and temperature", "of": {"carriers": "holes"}, "method": {"name": "Boltzmann equation at a constant relaxation time, on r²SCAN's bands with spin–orbit coupling", "program": "The DFT code and BoltzTraP2 26.3.1", "known_error": "In our only tests with gaps over 1 eV in r²SCAN, on three oxides and TiCoSb, whose gaps reach 2.2 eV, it fell short of all 14 measured coefficients, typically by a third."}, "notes": ["BoltzTraP2 interpolated the bands from 34 k-points that symmetry leaves distinct, and misses further points near the edges by about 1 meV.", "Each mass is that of one parabolic band with as many holes and the same conductivity or Seebeck coefficient.", "While one sign of carrier conducts, the coefficient depends on how the relaxation time changes with energy, and not on its length. The second set of values has scattering in proportion to the density of states, which in doped crystals missed measurements by more, nearly always falling short, and sometimes had the wrong sign.", "Doping only moves the Fermi level in the static crystal's bands, which is crude at 10²¹ per cm³. Phonon drag and polarons are left out, and whether the crystal can be so doped or so heated isn't calculated.", "The remaining notes are on the crystal's structure and ground state.", "The gap in r²SCAN is typically 20 to 30% too narrow, by our tests."], "caution": "Some of these results are doubtful; see the notes after them.", "structure": {"cell": {"a": 11.3}, "sites": [["Ca", "24d", 0, 0.25, 0.25], ["Hf", "4a", 0, 0, 0], ["S", "8c", 0.25, 0.25, 0.25], ["S", "24e", 0.2283, 0, 0]], "relaxed_in": "r²SCAN", "starting_structure": "a calculated one, made by putting other elements into a structure from the Materials Project or the Crystallography Open Database and relaxing it with the learned potential PET-OMat"}, "values": {"net_doping_per_cm3": [1e+18, 1e+19, 1e+20, 1e+21], "seebeck_coefficient_microvolt_per_K": {"300 K": [569, 372, 188, 75], "600 K": [681, 484, 291, 130], "900 K": [740, 542, 346, 163]}, "seebeck_coefficient_with_scattering_by_density_of_states_microvolt_per_K": {"300 K": [505, 309, 129, 30], "600 K": [603, 406, 214, 66], "900 K": [665, 467, 272, 101]}, "conductivity_over_relaxation_time_1e18_per_ohm_m_s": {"300 K": [0.021, 0.21, 2.0, 16], "600 K": [0.018, 0.18, 1.7, 15], "900 K": [0.015, 0.15, 1.5, 14]}, "fermi_level_below_the_valence_band_top_eV": {"300 K": [-0.11, -0.05, 0.03, 0.16], "600 K": [-0.28, -0.16, -0.03, 0.14], "900 K": [-0.47, -0.29, -0.11, 0.1]}, "conductivity_mass_in_electron_masses": {"300 K": [1.4, 1.4, 1.4, 1.7], "600 K": [1.6, 1.6, 1.6, 1.8], "900 K": [1.8, 1.8, 1.9, 2.1]}, "seebeck_mass_in_electron_masses": {"300 K": [1.8, 1.8, 1.9, 2.6], "600 K": [2.1, 2.1, 2.2, 2.5], "900 K": [2.3, 2.3, 2.3, 2.3]}, "highest_power_factor_over_relaxation_time_1e10_W_per_m_K2_s": {"300 K": 9.2, "600 K": 26, "900 K": 36}, "doping_at_that_power_factor_per_cm3": {"300 K": 1e+21, "600 K": 9e+20, "900 K": 1e+21}, "seebeck_coefficient_at_that_power_factor_microvolt_per_K": {"300 K": 75, "600 K": 134, "900 K": 166}, "with_a_coefficient_of_at_least_100_microvolt_per_K": {"highest_power_factor_over_relaxation_time_1e10_W_per_m_K2_s": {"300 K": 8.5}, "doping_at_that_power_factor_per_cm3": {"300 K": 5e+20}, "seebeck_coefficient_at_that_power_factor_microvolt_per_K": {"300 K": 100}}, "gap_of_these_bands_eV": 2.61}, "ground_state": {"method": "r²SCAN", "program": "dft", "energy_above_hull_meV_per_atom": 0, "magnetic_order": "none"}, "notes_on_the_results": {"notes": ["The bands have a gap of 2.61 eV, against a gap of 2.68 eV without spin–orbit coupling.", "Within 0.3 eV of their top, the valence bands have maxima at Γ (one valley, shared by 2 bands) and at Γ (one valley, 0.12 eV lower).", "The highest power factor is sought among the dopings of 10¹⁷ to 10²¹ per cm³ that give the coefficient the carriers' own sign, and leave the Fermi level within 0.5 eV of the gap. At 300 K it is still rising at one of those limits. At 300 K its coefficient is under 100 μV/K in size, so the carriers' own conduction of heat would leave a poor thermoelectric."]}, "run_times": {"this_property": ["r²SCAN+SOC single point with band energies, 3 runs (15 atoms, 3×3×3 k-mesh): from 11 s (bands at 10 k-points) to 33 s (bands at 42 k-points) on 16 vCPUs (AMD EPYC), summing to 55 s.", "BoltzTraP2, band interpolation and Boltzmann transport (15 atoms, 16 bands, 34 irreducible k-points): 5 s on 4 vCPUs (Intel Xeon).", "BoltzTraP2, band interpolation and search for valleys (15 atoms, 16 bands, 34 irreducible k-points): 2 s on 4 vCPUs (Intel Xeon).", "Together these used 15 vCPU-minutes."]}}